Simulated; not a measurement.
{"formula": "Mg2PtZn6", "space_group": "P-3m1", "property": "plasma frequency and Fermi velocity", "method": {"name": "r²SCAN", "program": "The DFT code and BoltzTraP2 26.3.1", "known_error": "In our tests on 28 metals, its plasma frequencies missed the measured ones by 13% in the median and were mostly too high, most of all in the magnets Fe and FeSn, at 1.7 and 2.6 times the measured."}, "notes": ["BoltzTraP2 interpolated the bands from 394 irreducible k-points. The sums over the Fermi surface are at 300 K, without spin–orbit coupling. The plasma frequency is Drude's, unscreened. All electrons are taken to have one mean free path λ, which isn't calculated. Correlations that make electrons heavier are left out."], "structure": {"cell": {"a": 5.108, "c": 6.419}, "sites": [["Mg", "2d", "1/3", "2/3", 0.0784], ["Pt", "1a", 0, 0, 0], ["Zn", "6i", 0.1703, 0.8297, 0.6692]], "relaxed_in": "r²SCAN", "starting_structure": "a calculated one from the Alexandria database"}, "values": {"plasma_frequency_eV": 5.93, "rms_fermi_velocity_1e5_m_per_s": 8.37, "resistivity_times_mean_free_path_1e-16_ohm_m2": 12.8, "lowest_plasma_frequency_eV": 5.61, "highest_plasma_frequency_eV": 6.52, "resistivity_times_mean_free_path_along_best_axis_1e-16_ohm_m2": 10.5, "resistivity_times_mean_free_path_along_worst_axis_1e-16_ohm_m2": 14.3}, "ground_state": {"method": "r²SCAN", "program": "dft", "energy_above_hull_meV_per_atom": 77, "magnetic_order": "none"}, "notes_on_the_results": {"notes": ["The plasma frequency is 5.61 eV in the ab plane and 6.52 along c, with a root mean square of 5.93. On their own k-mesh, these sums have 0.31 states per eV and atom at the Fermi level.", "The resistivity times λ is 14.3 × 10⁻¹⁶ Ω m² in the ab plane and 10.5 along c, with a harmonic mean of 12.8."]}, "run_times": {"this_property": ["r²SCAN single point with band energies (9 atoms, 384 k-points, bands at 62 k-points): 19 s on 4 vCPUs (Intel Xeon).", "r²SCAN single point with band energies, 4 runs (9 atoms, 384 k-points): from 11 s (bands at 182 k-points) to 23 s (bands at 320 k-points) on 16 vCPUs (Intel Xeon), summing to 60 s.", "BoltzTraP2, band interpolation and Boltzmann transport, 3 runs (9 atoms, 5 bands): from 9 s (62 irreducible k-points) to 11 s (394 irreducible k-points) on 4 vCPUs (AMD EPYC), summing to 31 s.", "Together these used 19 vCPU-minutes."]}}